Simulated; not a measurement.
{"formula": "CaY2MoO6", "space_group": "P1", "property": "Bader charges", "method": {"name": "r²SCAN+U (U = 2.7 eV on Mo), with Bader's analysis of the density", "program": "our DFT code", "known_error": "In our tests on over 100 crystals, our DFT code's and VASP's mean charges of an element differed by 0.01 e in the median, and by about 0.3 e at most, in perchlorates, where our DFT code's match a calculation with all the electrons."}, "notes": ["A Bader charge is not an oxidation state: in a salt it's usually smaller, and in an alloy it also counts how the atoms share the space.", "Our own script averages the atoms' charges, and gives any maximum of the density on a bond between two like atoms of a non-metal or metalloid to those atoms.", "The remaining notes are on the crystal's structure and ground state.", "The gap in r²SCAN+U may be too narrow, but a U on Mo or W can also open a gap in a crystal that is really a metal.", "r²SCAN+U can choose the wrong magnetic order, or give one to a crystal that really has none."], "values": {"mean_charges_e": {"Ca": 1.57, "Y": 2.22, "Mo": 2.31, "O": -1.39}, "mean_basin_volumes_Å3": {"Ca": 11.6, "Y": 12.9, "Mo": 11.1, "O": 14.7}}, "structure": {"cell": {"a": 5.63, "b": 5.645, "c": 5.876, "alpha": 117.83, "beta": 90.37, "gamma": 119.49}, "sites": [["Ca", "1a", 0, 0, 0], ["Y", "1a", 0.2138, 0.4358, 0.6507], ["Y", "1a", 0.7241, 0.4449, 0.1681], ["Mo", "1a", 0.5152, 0.0247, 0.5377], ["O", "1a", 0.137, 0.5384, 0.331], ["O", "1a", 0.323, 0.2008, 0.8075], ["O", "1a", 0.4068, 0.1875, 0.3407], ["O", "1a", 0.5988, 0.9314, 0.8152], ["O", "1a", 0.7756, 0.9236, 0.3403], ["O", "1a", 0.8839, 0.4915, 0.8176]], "relaxed_in": "r²SCAN+U (U = 2.7 eV on Mo)", "starting_structure": "a calculated one from the Alexandria database"}, "ground_state": {"method": "r²SCAN+U", "program": "our DFT code", "energy_above_hull_meV_per_atom": 73, "magnetic_order": "antiferromagnetic"}, "run_times": {"this_property": ["Our DFT code, r²SCAN+U single point with Bader charges (20 atoms, 196 k-points, spin-polarised): 2.5 min on 16 vCPUs (AMD EPYC)."]}}